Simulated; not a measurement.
{"formula": "Re2P", "space_group": "Pnma", "property": "relaxed structure and ground state", "method": {"name": "rev-vdW-DF2", "program": "VASP 6.6.1", "in_general": "The crystal is relaxed with density functional theory in VASP, a plane-wave PAW code, using rev-vdW-DF2, a nonlocal van der Waals functional, with spin. DFT starts from a learned potential's guess (PET-MAD or PET-OMat) where that lies near the starting structure, and from the starting structure too where the guess goes far. A few collinear magnetic orders are tried wherever a moment survives, and the relaxation keeps the starting symmetry unless such an order lowers it. All this is at 0 K, for perfectly ordered crystals, without zero-point energy, spin–orbit coupling or a Hubbard U. VASP gives the energies, forces and stresses, and our own optimiser moves the atoms and the cell, with the stress corrected for the finite cutoff."}, "values": {"volume_Å3_per_atom": 13.75, "density_g_per_cm3": 16.23, "formation_energy_eV_per_atom": -0.291, "band_gap_eV": 0.0, "magnetic_order": "none"}, "structure": {"cell": {"a": 5.553, "b": 2.948, "c": 10.081}, "sites": [["Re", "4c", 0.1462, 0.25, 0.2134], ["Re", "4c", 0.1736, 0.25, 0.9352], ["P", "4c", 0.097, 0.25, 0.6023]], "relaxed_in": "rev-vdW-DF2", "starting_structure": "a measured one from the Crystallography Open Database", "before_relaxation": {"space_group": "Pnma", "cell": {"a": 5.54, "b": 2.939, "c": 10.04}, "sites": [["Re", "4c", 0.148, 0.25, 0.215], ["Re", "4c", 0.1705, 0.25, 0.9345], ["P", "4c", 0.105, 0.25, 0.61]]}}, "measured": ["Measured at an unlisted temperature: a = 5.540 Å, b = 2.939 Å and c = 10.040 Å (Wyckoff, Crystal Structures, volume 1, 1963; COD 9009204). The relaxed volume is 0.9% larger. In the measured cell, the relaxed fractional coordinates put every atom within 0.09 Å of its measured place."], "notes_on_the_results": {"notes": ["Relaxed Re₂P: space group Pnma, 12 atoms in the primitive cell, 13.75 Å³ per atom, 16.23 g/cm³", "Neighbours: Re1 has 4 P (2 at 2.34 and 2 at 2.73 Å, the nearest two 78° apart) and 9 Re at 2.75 to 2.95 Å. Re2 has 3 P (1 at 2.38 and 2 at 2.58 Å) and 9 Re at 2.75 to 2.95 Å [1 more P at 3.22 Å]. P has 7 Re at 2.34 to 2.73 Å and 2 P at 2.76 Å.", "Formation energy: −0.291 eV per atom, from hcp Re (space group P6_3/mmc) and black P (space group Cmce; measured enthalpies usually start from red P or else from white P, which lies higher).", "Magnetism: no moments. No lower state came from starting with parallel spins.", "Band gap (rev-vdW-DF2): none, so it is a metal. The density of states at the Fermi level, averaged over about 0.1 eV, is 0.46 per eV per atom."]}, "run_times": {"this_calculation": ["VASP, rev-vdW-DF2 single point, 4 runs (12 atoms): from 48 s (162 k-points, light settings) to 2.2 min (162 k-points, spin-polarised, light settings) on 16 vCPUs, summing to 5.9 min.", "The learned potential PET-OMat, finite-difference Hessian to precondition DFT's relaxation, 2 runs (12 atoms): 9 to 11 s each on 4 vCPUs (AMD EPYC).", "VASP, rev-vdW-DF2 relaxation, 2 runs (12 atoms): 4.3 min (112 k-points, 4 steps) and 4.9 min (270 k-points, 3 steps) on 16 vCPUs.", "VASP, rev-vdW-DF2 single point with band energies (12 atoms, 270 k-points, bands at 150 k-points): 3.1 min on 16 vCPUs (Intel Xeon).", "Together these used 4.9 vCPU-hours."]}}